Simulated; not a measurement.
{"formula": "FeSi2", "space_group": "Cmce", "property": "sound speeds, the Debye temperature, and rough estimates of the thermal conductivity", "method": {"name": "Christoffel's equation for sound, starting from the crystal as relaxed in revTPSS", "program": "VASP 6.6.1", "run_in": "revTPSS", "by_quantity": ["Debye temperature, longitudinal speed of sound, transverse speed of sound: revTPSS, from the elastic constants"], "in_general": "The elastic constants, from strained cells in the ground state's own method, give the speeds and the Debye temperature. Cahill's model gives the conductivity of a glass, and Slack's formula a rough one for the crystal, with no scattering calculated and the anharmonicity guessed from Poisson's ratio. In our test on 51 measured crystals, with r²SCAN's elastic constants, Slack's was typically off by a factor of 2.6, either way. The ground state's own program gives the stresses. Our own scripts fit the elastic constants to them, and apply the published formulas."}, "structure": {"cell": {"a": 9.729, "b": 7.701, "c": 7.734}, "sites": [["Fe", "8d", 0.2148, 0, 0], ["Fe", "8f", 0, 0.1907, 0.1852], ["Si", "16g", 0.1266, 0.0463, 0.7255], ["Si", "16g", 0.1289, 0.2255, 0.4476]], "relaxed_in": "revTPSS", "starting_structure": "a measured one from the Crystallography Open Database"}, "values": {"longitudinal_sound_speed_of_a_polycrystal_in_km/s": 8.73, "shear_sound_speed_of_a_polycrystal_in_km/s": 5.26, "Debye_mean_of_the_sound_speeds_in_km/s": 5.81, "highest_sound_speed_in_any_direction_in_km/s": 9.08, "lowest_sound_speed_in_any_direction_in_km/s": 5.05, "acoustic_impedance_of_a_polycrystal_in_MRayl": 44.8, "Debye_temperature_from_the_elastic_constants_in_K": 754, "least_lattice_thermal_conductivity_at_300_K_by_Cahill's_model_in_W/(m_K)": 1.46, "lattice_thermal_conductivity_at_300_K_by_Slack's_formula_in_W/(m_K)": 26.6}, "notes_on_the_results": {"notes": ["Sound, from the elastic constants by VASP's revTPSS: in a polycrystal 8.73 km/s lengthwise and 5.26 in shear, from a bulk modulus of 202 GPa, a shear modulus of 142 GPa and a density of 5.14 g/cm³. Its acoustic impedance is 44.8 MRayl.", "The three waves' speeds in km/s are 8.43, 5.15 and 5.05 along a; 9.04, 5.44 and 5.15 along b; 8.94, 5.44 and 5.05 along c. Over all directions they range from 5.05 to 9.08.", "Debye temperature: 754 K, from a mean speed of 5.81 km/s, which is over the single crystal's directions and weights the slowest waves most.", "Cahill's model gives 1.46 W/(m K) at 300 K for the conductivity that its lattice would have as a glass, which is roughly the least that it could have.", "Slack's formula gives 27 W/(m K) at 300 K, for 24 atoms in the primitive cell and a Grüneisen parameter of 1.34, which is only guessed from Poisson's ratio, 0.21. No scattering of phonons was calculated."]}, "run_times": {"this_calculation": ["The learned potential PET-OMat, finite-difference Hessian to precondition DFT's relaxation, 6 runs (24 atoms): 13 to 16 s each on 4 vCPUs (AMD EPYC), summing to 86 s.", "VASP, revTPSS relaxation in a fixed cell for the elastic constants, 5 runs (24 atoms, 192 k-points): from 18 min (4 steps) to 75 min (19 steps) on 32 vCPUs (AMD EPYC), summing to 3.9 h.", "VASP, revTPSS relaxation in a fixed cell for the elastic constants, unconverged (24 atoms, 192 k-points, 26 steps): 2.5 h on 32 vCPUs (AMD EPYC).", "VASP, revTPSS single point for the elastic constants (24 atoms, 192 k-points): 13 min on 16 vCPUs (Intel Xeon).", "Together these used 207 vCPU-hours."]}}